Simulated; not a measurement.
{"formula": "ThRhSiH", "space_group": "P4/nmm", "property": "optical response and colour of a metal", "method": {"name": "r²SCAN", "program": "dft", "known_error": "In our tests on 21 metals, its reflectance near 633 nm missed the measured one by 4 percentage points in the median, but by 19 to 28 in copper, TiN and AuAl₂, and in an earlier test by 38 in VN."}, "notes": ["The spectrum is that of independent particles, without local fields or spin–orbit coupling. The free electrons' damping isn't calculated, but taken as 0.1 eV. The transitions between bands are smeared by 0.1 eV, and their lifetimes, which would smooth peaks and dips, are left out.", "A reflectance is a flat surface's at normal incidence, and the colour is that of its mirror reflection in daylight. They and ε are means over polarisations. The film is free-standing and has that mean ε, and the sunlight is AM1.5G. The sphere is far smaller than the wavelength, and a value for a range is a mean over photon energy.", "The lowest plasmon is taken as the first energy at which ε₁ rises through zero with an ε₂ under 2, or under 5 if that zero is sharp. The strongest peak of energy loss can lie far higher. Over 8 eV ε₁ often grazes zero, so the plasmon can be many eV wide, and another zero could have counted. Its energy hasn't been tested against measurement."], "structure": {"origin_choice": 2, "cell": {"a": 4.081, "c": 7.567}, "sites": [["Th", "2c", 0.25, 0.25, 0.327], ["Rh", "2a", 0.75, 0.25, 0], ["Si", "2c", 0.25, 0.25, 0.8271], ["H", "2b", 0.75, 0.25, 0.5]], "relaxed_in": "r²SCAN", "starting_structure": "a calculated one from the Alexandria database"}, "values": {"unscreened_plasma_energy_of_free_electrons_eV": 3.24, "least_unscreened_plasma_energy_over_polarisations_eV": 3.15, "polarisation_of_plasmon_and_onset": "none, as they are those of the mean ε", "lowest_plasmon_eV": 16.3, "interband_onset_eV": null, "reflectance_percent": {"450 nm": 48, "550 nm": 47, "633 nm": 48, "650 nm": 47}, "permittivity_at_633_nm": {"ε1": 6.7, "ε2": 18}, "interband_ε2": {"0.5 eV": 32, "0.75 eV": 23, "1 eV": 21, "1.25 eV": 18, "1.5 eV": 18, "2 eV": 18, "3 eV": 14, "5 eV": 10}, "colour_CIELAB": {"L*": 74, "a*": 0, "b*": 0, "C*": 1}, "sunlight_absorbed_by_an_opaque_piece_percent": 50, "daylight_through_a_10_nm_film_percent": 25, "width_of_hyperbolic_range_eV": 0.0, "absorption_of_a_small_sphere_in_water_um2_per_um3": {"400 to 700 nm": 14, "700 to 1350 nm": 5.9}, "mean_interband_ε2_from_800_to_2500_nm": 22}, "ground_state": {"method": "r²SCAN", "program": "dft", "energy_above_hull_meV_per_atom": 0, "magnetic_order": "none"}, "notes_on_the_results": {"notes": ["The free electrons' plasma energy is 3.24 eV (3.3 across c and 3.1 along c). The mean ε₁ first rises through zero at 0.81 eV, but with an ε₂ of 24 that is too damped to count as a plasmon. The lowest zero that is sharp, or has little loss, is the plasmon at 16.30 eV.", "The mean ε₂ of the transitions between bands is already over 1 at 0.3 eV, the lowest energy that is looked at, so no onset is given. A clear window, in which it stays under 1 just above the plasmon, is looked for only where the plasmon lies under 5 eV.", "At 633 nm, depending on the polarisation, it reflects 47% across c and 49% along c, a contrast of 2 points.", "The absorption of a small sphere of it in water has no strong, clear peak between 0.5 and 5 eV, but rises to 43 μm² per μm³ by 5 eV. The sphere's plasmon needs ε₁ near −3.5 and a small ε₂.", "From 4.92 eV to 5.83 eV, ε₁ is negative for one polarisation and positive for another, and that is the widest of several such stretches. But to count as hyperbolic it has to be larger in size than ε₂ in both, and no such range is 0.05 eV wide. Within that stretch it comes nearest at 5.05 eV, where ε is 1.3 + 10i across c and −1.2 + 10i along c."]}, "run_times": {"this_property": ["r²SCAN single point with independent-particle optics (8 atoms, 486 k-points, 109 bands, k·p interpolation between the k-points): 81 s on 4 vCPUs (Intel Xeon)."]}}